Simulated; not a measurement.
{"formula": "C14H13BN6ORuS", "space_group": "P-1", "property": "electric field gradients and quadrupole couplings", "method": {"name": "r²SCAN+rVV10", "program": "dft", "known_error": "In our tests on 74 crystals, 83 quadrupole couplings of various elements lay typically 10% from the measured ones, and within 25% four times in five, though small ones can be far off."}, "notes": ["The gradients are for atoms at rest. Vzz is the tensor's principal value of largest size. A coupling is the size of eQVzz/h, for the isotope's tabulated quadrupole moment Q (Stone, IAEA, INDC(NDS)-0833, 2021). A site's number counts its element's sites in the structure's order.", "Our tests had no ²H, and no ¹⁴N in a molecule. Where water or a CH₃, NH₃ or NH₄ group turns, a measured coupling is an average, and can be far smaller.", "The remaining notes are on the crystal's structure and ground state.", "In a crystal of molecules, the gap in r²SCAN+rVV10 was typically 35 to 45% narrower than by G₀W₀ in our tests."], "caution": "Some of these results are doubtful; see the notes after them.", "structure": {"cell": {"a": 8.823, "b": 9.555, "c": 10.069, "alpha": 74.07, "beta": 77.86, "gamma": 78.75}, "sites": [["Ru", "2i", 0.1658, 0.3078, 0.0909], ["B", "2i", 0.3675, 0.1031, 0.3216], ["C", "2i", 0.0212, 0.0165, 0.2384], ["C", "2i", 0.0502, 0.8879, 0.3423], ["C", "2i", 0.0683, 0.6278, 0.8531], ["C", "2i", 0.1382, 0.2667, 0.9321], ["C", "2i", 0.154, 0.656, 0.7209], ["C", "2i", 0.1609, 0.4671, 0.3361], ["C", "2i", 0.1842, 0.9024, 0.3853], ["C", "2i", 0.2173, 0.4357, 0.4625], ["C", "2i", 0.3032, 0.2964, 0.474], ["C", "2i", 0.3205, 0.6161, 0.7117], ["C", "2i", 0.3405, 0.8802, 1.0046], ["C", "2i", 0.3674, 0.5553, 0.8376], ["C", "2i", 0.3799, 0.9274, 0.8608], ["C", "2i", 0.4754, 0.7904, 0.0471], ["O", "2i", 0.1253, 0.2415, 0.829], ["N", "2i", 0.1309, 0.1018, 0.2203], ["N", "2i", 0.2096, 0.3541, 0.276], ["N", "2i", 0.2305, 0.0312, 0.3108], ["N", "2i", 0.2976, 0.2499, 0.3608], ["N", "2i", 0.4119, 0.2173, 0.0636], ["N", "2i", 0.4716, 0.1325, 0.1776], ["H", "2i", 0.017, 0.2021, 0.62], ["H", "2i", 0.0705, 0.9475, 0.8245], ["H", "2i", 0.0875, 0.5632, 0.2864], ["H", "2i", 0.0973, 0.7082, 0.6306], ["H", "2i", 0.1963, 0.5025, 0.5367], ["H", "2i", 0.2499, 0.8322, 0.4637], ["H", "2i", 0.2304, 0.9058, 0.0695], ["H", "2i", 0.3145, 0.9997, 0.783], ["H", "2i", 0.3667, 0.2269, 0.5546], ["H", "2i", 0.4028, 0.6332, 0.6143], ["H", "2i", 0.4402, 0.0236, 0.4086], ["H", "2i", 0.4845, 0.5193, 0.8615], ["H", "2i", 0.497, 0.7314, 0.1508], ["S", "2i", 0.2041, 0.5513, 0.9692]], "relaxed_in": "r²SCAN+rVV10", "starting_structure": "a measured one from the Crystallography Open Database"}, "values": {"sites": {"Ru": {"Vzz_1e21_V_per_m2": 9.46, "asymmetry": 0.41, "isotope": "101Ru", "quadrupole_coupling_size_MHz": 105, "highest_NQR_line_MHz": 30.6}, "B": {"Vzz_1e21_V_per_m2": -1.39, "asymmetry": 0.11, "Vzz_axis": "towards a neighbouring H", "isotope": "11B", "quadrupole_coupling_size_MHz": 1.37, "highest_NQR_line_MHz": 0.685}, "C1": {"Vzz_1e21_V_per_m2": -2.08, "asymmetry": 0.41}, "C2": {"Vzz_1e21_V_per_m2": 1.44, "asymmetry": 0.37}, "C3": {"Vzz_1e21_V_per_m2": -3.82, "asymmetry": 0.21}, "C4": {"Vzz_1e21_V_per_m2": -6.07, "asymmetry": 0.04}, "C5": {"Vzz_1e21_V_per_m2": 1.46, "asymmetry": 0.45}, "C6": {"Vzz_1e21_V_per_m2": -2.2, "asymmetry": 0.64}, "C7": {"Vzz_1e21_V_per_m2": -2.27, "asymmetry": 0.18}, "C8": {"Vzz_1e21_V_per_m2": 1.49, "asymmetry": 0.37}, "C9": {"Vzz_1e21_V_per_m2": -2.24, "asymmetry": 0.2}, "C10": {"Vzz_1e21_V_per_m2": 2.57, "asymmetry": 0.15}, "C11": {"Vzz_1e21_V_per_m2": 1.48, "asymmetry": 0.35}, "C12": {"Vzz_1e21_V_per_m2": -2.01, "asymmetry": 0.66}, "C13": {"Vzz_1e21_V_per_m2": -2.23, "asymmetry": 0.17}, "C14": {"Vzz_1e21_V_per_m2": -2.01, "asymmetry": 0.52}, "O": {"Vzz_1e21_V_per_m2": 0.62, "asymmetry": 0.62, "isotope": "17O", "quadrupole_coupling_size_MHz": 0.382, "highest_NQR_line_MHz": 0.108}, "N1": {"Vzz_1e21_V_per_m2": 6.7, "asymmetry": 0.22, "isotope": "14N", "quadrupole_coupling_size_MHz": 3.31, "highest_NQR_line_MHz": 2.67}, "N2": {"Vzz_1e21_V_per_m2": 7.03, "asymmetry": 0.48, "isotope": "14N", "quadrupole_coupling_size_MHz": 3.47, "highest_NQR_line_MHz": 3.02}, "N3": {"Vzz_1e21_V_per_m2": 6.51, "asymmetry": 0.32, "isotope": "14N", "quadrupole_coupling_size_MHz": 3.22, "highest_NQR_line_MHz": 2.67}, "N4": {"Vzz_1e21_V_per_m2": 6.38, "asymmetry": 0.34, "isotope": "14N", "quadrupole_coupling_size_MHz": 3.16, "highest_NQR_line_MHz": 2.63}, "N5": {"Vzz_1e21_V_per_m2": 6.93, "asymmetry": 0.43, "isotope": "14N", "quadrupole_coupling_size_MHz": 3.43, "highest_NQR_line_MHz": 2.94}, "N6": {"Vzz_1e21_V_per_m2": 6.4, "asymmetry": 0.4, "isotope": "14N", "quadrupole_coupling_size_MHz": 3.16, "highest_NQR_line_MHz": 2.69}, "H1": {"Vzz_1e21_V_per_m2": 2.99, "asymmetry": 0.07, "isotope": "2H", "quadrupole_coupling_size_MHz": 0.207, "highest_NQR_line_MHz": 0.158}, "H2": {"Vzz_1e21_V_per_m2": 2.97, "asymmetry": 0.08, "isotope": "2H", "quadrupole_coupling_size_MHz": 0.205, "highest_NQR_line_MHz": 0.158}, "H3": {"Vzz_1e21_V_per_m2": 2.9, "asymmetry": 0.08, "isotope": "2H", "quadrupole_coupling_size_MHz": 0.201, "highest_NQR_line_MHz": 0.154}, "H4": {"Vzz_1e21_V_per_m2": 2.95, "asymmetry": 0.08, "isotope": "2H", "quadrupole_coupling_size_MHz": 0.204, "highest_NQR_line_MHz": 0.157}, "H5": {"Vzz_1e21_V_per_m2": 3.0, "asymmetry": 0.06, "isotope": "2H", "quadrupole_coupling_size_MHz": 0.207, "highest_NQR_line_MHz": 0.159}, "H6": {"Vzz_1e21_V_per_m2": 2.99, "asymmetry": 0.09, "isotope": "2H", "quadrupole_coupling_size_MHz": 0.207, "highest_NQR_line_MHz": 0.16}, "H7": {"Vzz_1e21_V_per_m2": 3.01, "asymmetry": 0.07, "isotope": "2H", "quadrupole_coupling_size_MHz": 0.208, "highest_NQR_line_MHz": 0.16}, "H8": {"Vzz_1e21_V_per_m2": 2.98, "asymmetry": 0.09, "isotope": "2H", "quadrupole_coupling_size_MHz": 0.206, "highest_NQR_line_MHz": 0.159}, "H9": {"Vzz_1e21_V_per_m2": 2.97, "asymmetry": 0.07, "isotope": "2H", "quadrupole_coupling_size_MHz": 0.205, "highest_NQR_line_MHz": 0.157}, "H10": {"Vzz_1e21_V_per_m2": 2.91, "asymmetry": 0.05, "isotope": "2H", "quadrupole_coupling_size_MHz": 0.201, "highest_NQR_line_MHz": 0.154}, "H11": {"Vzz_1e21_V_per_m2": 1.88, "asymmetry": 0.01, "isotope": "2H", "quadrupole_coupling_size_MHz": 0.13, "highest_NQR_line_MHz": 0.097}, "H12": {"Vzz_1e21_V_per_m2": 2.99, "asymmetry": 0.08, "isotope": "2H", "quadrupole_coupling_size_MHz": 0.207, "highest_NQR_line_MHz": 0.159}, "H13": {"Vzz_1e21_V_per_m2": 2.96, "asymmetry": 0.07, "isotope": "2H", "quadrupole_coupling_size_MHz": 0.205, "highest_NQR_line_MHz": 0.157}, "S": {"Vzz_1e21_V_per_m2": 13.9, "asymmetry": 0.88, "isotope": "33S", "quadrupole_coupling_size_MHz": 23.2, "highest_NQR_line_MHz": 13.0}}}, "ground_state": {"method": "r²SCAN+rVV10", "program": "dft", "energy_above_hull_meV_per_atom": 294, "magnetic_order": "none"}, "notes_on_the_results": {"notes": ["By Löwdin's projections, B's p orbital along the axis of Vzz holds 0.91 electrons, and the two across it 0.61 each on average. These counts move charge from anions to cations, so they compare only between sites with like neighbours, and to about 0.03 electron. In our tests such counts followed large changes of a gradient, but not always those of about 10%.", "Where the asymmetry is near 1, Vzz's sign and axis say little."]}, "run_times": {"this_property": ["r²SCAN+rVV10 single point with electric field gradients (74 atoms, 60 k-points): 25 s on 16 vCPUs (AMD EPYC).", "r²SCAN+rVV10 single point (74 atoms, 60 k-points): 38 s on 16 vCPUs (AMD EPYC).", "Together these used 17 vCPU-minutes."]}}